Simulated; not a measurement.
{"formula": "Ni9CuGe2", "space_group": "P4/mmm", "property": "orbital make-up of the electronic states", "method": {"name": "r²SCAN, with Löwdin's projections of the states", "program": "our DFT code", "known_error": "In our tests on 61 crystals, our DFT code and VASP agreed within 0.05 eV on a centre and 1 point on a share nine times in ten, but another choice of orbitals often changes a share by 10 to 60% of itself, and typically moves a centre by 0.1 eV, or by 0.3 for an early metal's d and 0.7 for a metal's p."}, "notes": ["Our DFT code projects the states on free atoms' orbitals, made orthogonal by Löwdin's method, and our own script averages over energy, so counts and shares are approximate.", "A shell's centre is the mean energy of the middle 80% of its filled states, over all its element's atoms, and its marks are the means around their 10% and 90% points. Its count includes its share of the bonds, so a formally empty shell has one too.", "Energies are from the Fermi level, and states are counted down to −12 eV, or −17 for Ge 4s and Ge 4p. A shell may have gaps between its marks, so its centre is a mean and needn't be a level. Weight in a distant band can pull a mark far out, and the centre too.", "Densities of states are of both spins, and are converged to about 5%, except beside narrow peaks and in dips. Those at the Fermi level are averaged over about 0.1 eV, so beside a steep edge they take in its tail.", "The rest of the states lies in shells that aren't named, such as most elements' outer s, or in no orbital, as between the atoms. Most metals' empty p shells aren't projected on, so their neighbours' counts and shares take in part of that weight.", "The remaining notes are on the crystal's structure and ground state.", "r²SCAN can give a metal moments that are too large, or that the real one lacks, and can choose the wrong order."], "values": {"filled_shells": {"Ni 3d": {"electrons_per_atom": 8.9, "centre_eV": -2.03, "lower_mark_eV": -4.0, "upper_mark_eV": -0.7}, "Cu 3d": {"electrons_per_atom": 9.7, "centre_eV": -2.94, "lower_mark_eV": -4.3, "upper_mark_eV": -1.1}, "Ge 4s": {"electrons_per_atom": 1.5, "centre_eV": -9.87, "lower_mark_eV": -11.8, "upper_mark_eV": -3.5}, "Ge 4p": {"electrons_per_atom": 3.1, "centre_eV": -4.97, "lower_mark_eV": -7.3, "upper_mark_eV": -2.2}}, "states_at_the_fermi_level_per_eV_per_atom": 0.79, "mean_states_per_eV_per_atom_in_ranges_from_the_fermi_level": {"−1.5 to 0 eV": 1.96, "−0.3 to 0 eV": 0.82, "0 to 0.3 eV": 0.72, "0 to 1.5 eV": 0.47}, "shares_at_the_fermi_level_percent": {"Ni 3d": 82, "Cu 3d": 4, "Ge 4p": 4, "Ge 4s": 2, "the rest": 9}, "states_at_the_fermi_level_per_eV_per_atom_of_its_element": {"Ni 3d": 0.86, "Cu 3d": 0.37, "Ge 4s": 0.094, "Ge 4p": 0.17}}, "structure": {"cell": {"a": 3.531, "c": 10.534}, "sites": [["Ni", "1a", 0, 0, 0], ["Ni", "2e", 0, 0.5, 0.5], ["Ni", "2g", 0, 0, 0.334], ["Ni", "4i", 0, 0.5, 0.165], ["Cu", "1c", 0.5, 0.5, 0], ["Ge", "2h", 0.5, 0.5, 0.3291]], "relaxed_in": "r²SCAN", "starting_structure": "a calculated one from the Alexandria database"}, "ground_state": {"method": "r²SCAN", "program": "our DFT code", "energy_above_hull_meV_per_atom": 36, "magnetic_order": "ferromagnetic"}, "notes_on_the_results": {"notes": ["Within 1.5 eV of the Fermi level the density of states, per eV and atom and averaged over about 0.1 eV, is highest (2.78) at −1.30 eV. Within 1.5 eV of the Fermi level it is lowest (0.34) at the upper end of that range."]}, "run_times": {"this_property": ["Our DFT code, r²SCAN single point with density of states (12 atoms, 400 k-points, 2,527-point k-mesh for the density of states, spin-polarised): 48 s on 16 vCPUs (AMD EPYC)."]}}